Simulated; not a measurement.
{"layers_of": "Cp", "formula": "C5H5", "series": "Only the coverage changes.", "abbreviations": {"Cp": "cyclopentadienyl, C5H5"}, "face": "C54-TiSi₂(131)", "about": "Part of a network of reactions for the thermal atomic layer deposition of TiSi2 on itself. The slab was cut from the crystal at rev-vdW-DF2's lattice (a = 4.805, b = 8.267, c = 8.541 Å), and is 7.5 Å thick, with its lowest 50% of atoms held and Si and Ti outermost. In rev-vdW-DF2 its surface energy is 10% above that of the lowest face that was tried, (111), at chemical potentials midway between those of the film's equilibria with its two neighbouring solids. In rev-vdW-DF2's tests of this slab with Cl, CO and an adatom, a finer k-mesh than the energies' moved an energy of adsorption by up to 0.01 eV (0.8%), a wider cell (where the site was the same) by 0.008 eV (0.5%), and more held layers by 0.01 eV (0.7%), where the percentages are of those energies' mean size. By rev-vdW-DF2's static energies this ending would take up more Si even at the film's Si-poor limit, so a lone fragment here binds to a face that would probably be partly covered. The film is taken to be this form of the crystal, though it may grow in another, or be amorphous.", "method": "Plane-wave PAW DFT in our DFT code. rev-vdW-DF2 made the structures and vibrations, from starts that learned potentials proposed, and r²SCAN+rVV10, optB88-vdW and RPBE are single points on those structures. optB88-vdW is close kin to rev-vdW-DF2, so their agreement shows little. RPBE has no dispersion, so it binds large fragments too weakly, to the slab and to each other. A star marks what is adsorbed. Energies are electronic, with no zero-point energy unless they say so. PET-MAD ran with D3 dispersion. The slab is Ti40Si80, with its lowest 60 atoms held, in a cell of 1.84 nm² by 27.5 Å, with a dipole correction. Its k-mesh is 2×2 shifted for structures and 3×3 for energies, which are extrapolated from a Gaussian smearing of 0.2 eV. Each energy had a search for lower electronic states. rev-vdW-DF2's also tested for a magnet, and the other methods have spin only where it found one. Each layer is the lowest that was found with every copy whole and touching the slab, and with no atom of the slab over about 1.8 Å from its site. It has to repeat with the cell, so an order that doesn't fit is missed. Copies may not come within bonding distance, of about 1.25 single bonds, except by metal, Si or B atoms, or as bare P. Nothing here tests a layer against breaking up, or against a compound of the film. The cell holds only a few copies, and some counts can't pack evenly in it. So where the binding jumps, and by how much, depends on the cell as well as on the ligand. ", "known_errors": ["Against 9 binding energies of H, O and small molecules on Ru, Rh and Ir, derived from measurements, the mean absolute error was 0.33 eV (29% of the mean size) in rev-vdW-DF2, 0.49 (43%) in r²SCAN+rVV10, 0.33 (29%) in optB88-vdW and 0.29 (25%) in RPBE. In rev-vdW-DF2, all of them were too strong. RPBE's error is mostly that of NH₃ and two alkanes, which it binds too weakly or not at all. In rev-vdW-DF2, 7 differences between them of over 0.2 eV (0.61 on average) were 25% off, and 100% had the right sign. So rev-vdW-DF2 missed our pass mark (0.2 eV and 25%, with differences under 50% off and 85% right in sign). Trends between faces are barely tested. No measured case had a halogen, a precursor or a large ligand, or was on Mo or a compound.", "Against the 7 densest layers seen in vacuum on Ru and Rh, the mean absolute error was 0.10 of a layer (17% of the mean size) in rev-vdW-DF2, 0.14 (23%) in r²SCAN+rVV10, 0.10 (17%) in optB88-vdW and 0.08 (14%) in RPBE. Ours end where one more molecule binds by under 30 kT, partly at assumed temperatures, and Cl's and Br's were 56% and 31% too dense in rev-vdW-DF2, though slow sticking may limit the measured ones. Against 2 measured falls of binding with coverage on Ru, the mean absolute error was 0.18 eV (41% of the mean size) in rev-vdW-DF2, 0.15 (34%) in r²SCAN+rVV10, 0.18 (40%) in optB88-vdW and 0.07 (16%) in RPBE. So rev-vdW-DF2 met our pass mark (20% in the layers, and 0.2 eV and 50% in the falls). No measured case was of a large ligand, or on Mo or a compound.", "For 42 random fragments and faces, a search twice as long from another seed differed by 0.010 eV a copy on average over 216 counts (4% of their mean change with coverage), and 0.24 at worst, where no atom of the slab had moved by over 0.8 Å. Where one had, it was 0.037 eV a copy on average over 69 counts (11% of their mean change with coverage), and 0.23 at worst.", "In 54 random cases with no spin in the narrower cells, VASP's r²SCAN+rVV10 gave the changes in a copy's mean energy with coverage within 0.011 eV of this program's on average (2.4% of their mean size), and 0.05 eV at worst."], "search": "At each count the learned potential PET-MAD began 64 to 96 relaxations, of ordered and random arrangements and of changes to the lowest. Another learned potential also ranked the lowest, with short anneals. DFT relaxed up to 4 of each count, and a lower one may exist.", "reaction": "5 CH4(g) → (Cp)* + 7.5 H2(g)", "how_to_read": "A further copy's energy is the mean for those added since the row before. Structures have z from the clean slab's highest atom, and leave out H. Distances between copies leave out H.", "clean_face_in_rev-vdW-DF2": {"sides_Å": [[15.2, 0.0], [-5.85, 12.12]], "repeats_of_its_smallest_cell": 5, "work_function_eV": 4.37, "highest_atoms_Å": "Si 4.15 6.30 -2.34; Si 3.45 1.45 -2.34; Si 11.40 3.87 -2.34; Si -3.10 8.72 -2.34; Si 4.85 11.15 -2.34; Ti 6.77 7.06 -2.31; Ti 6.07 2.21 -2.31; Ti -1.17 4.63 -2.31; Ti -0.47 9.48 -2.31; Ti 7.47 11.91 -2.31; Si 1.42 5.46 -2.25; Si 0.72 0.61 -2.24; Si 8.67 3.04 -2.24; Si 9.37 7.89 -2.25; Si 2.12 10.31 -2.24; Si 3.46 8.85 -0.62; Si 2.76 4.00 -0.62; Si 10.70 6.42 -0.62; Si -3.79 11.27 -0.62; Si 10.01 1.57 -0.62; Ti 5.97 9.66 -0.63; Ti 5.27 4.81 -0.63; Ti -1.97 7.24 -0.63; Ti -1.28 12.08 -0.63; Ti 12.52 2.39 -0.63; Si 8.57 10.44 -0.55; Si 7.87 5.59 -0.55; Si 0.62 8.01 -0.55; Si 7.17 0.74 -0.55; Si -0.08 3.16 -0.55; Si 7.93 8.06 -0.04; Si 7.24 3.21 -0.04; Si -0.01 5.63 -0.04; Si 0.69 10.48 -0.04; Si 14.48 0.79 -0.04; Ti 2.65 6.50 -0.07; Ti 1.95 1.65 -0.07; Ti 9.90 4.07 -0.07; Ti 10.60 8.93 -0.07; Ti 3.35 11.35 -0.07; Si 5.33 7.25 0.00; Si 4.63 2.40 0.00; Si 12.58 4.83 0.00; Si -1.92 9.68 0.00; Si 6.03 12.10 0.00"}, "layers": [{"copies": 1, "per_nm²": 0.5, "each_further_copy_eV": {"rev-vdW-DF2": 3.81, "r²SCAN+rVV10": 4.55, "optB88-vdW": 3.79, "RPBE": 5.39, "range": "1.60 eV, 36% of their mean size (0.76 eV without RPBE)", "signs": "agree"}, "in_rev-vdW-DF2": {"copies_by_their_bonds": {"C to 1 Ti (×5)": 1}, "bonds_to_the_slab_Å": {"C–Ti": "2.38 to 2.42"}, "mean_bader_charge_e": -0.47, "work_function_eV": 4.28, "largest_move_of_a_slab_atom_Å": 0.34, "structure_Å": "C 9.95 2.88 2.36; C 8.70 3.56 2.34; C 8.96 4.96 2.30; C 10.38 5.14 2.32; C 10.98 3.85 2.38"}}, {"copies": 2, "per_nm²": 1.1, "each_further_copy_eV": {"rev-vdW-DF2": 3.81, "r²SCAN+rVV10": 4.54, "optB88-vdW": 3.79, "RPBE": 5.41, "range": "1.62 eV, 37% of their mean size (0.75 eV without RPBE)", "signs": "agree"}, "mean_of_all_copies_eV": {"rev-vdW-DF2": 3.81, "r²SCAN+rVV10": 4.55, "optB88-vdW": 3.79, "RPBE": 5.4}, "in_rev-vdW-DF2": {"copies_by_their_bonds": {"C to 1 Ti (×5)": 2}, "bonds_to_the_slab_Å": {"C–Ti": "2.38 to 2.42"}, "to_the_nearest_other_copy_Å": "5.42", "mean_bader_charge_e": -0.49, "work_function_eV": 4.22, "largest_move_of_a_slab_atom_Å": 0.34, "structure_Å": "C 10.39 5.12 2.31; C 8.98 4.97 2.30; C 8.69 3.57 2.33; C 9.92 2.87 2.35; C 10.97 3.82 2.37; C 2.00 0.46 2.36; C 0.76 1.15 2.34; C 1.04 2.55 2.30; C 2.45 2.71 2.32; C 3.04 1.42 2.37"}}, {"copies": 3, "per_nm²": 1.6, "each_further_copy_eV": {"rev-vdW-DF2": 4.0, "r²SCAN+rVV10": 4.73, "optB88-vdW": 3.96, "RPBE": 5.72, "range": "1.76 eV, 38% of their mean size (0.77 eV without RPBE)", "signs": "agree"}, "mean_of_all_copies_eV": {"rev-vdW-DF2": 3.87, "r²SCAN+rVV10": 4.61, "optB88-vdW": 3.85, "RPBE": 5.51}, "in_rev-vdW-DF2": {"copies_by_their_bonds": {"C to 1 Ti (×5)": 3}, "bonds_to_the_slab_Å": {"C–Ti": "2.38 to 2.43"}, "to_the_nearest_other_copy_Å": "3.41 to 5.47", "mean_bader_charge_e": -0.49, "work_function_eV": 4.18, "largest_move_of_a_slab_atom_Å": 0.38, "structure_Å": "C 4.32 11.81 2.37; C 4.38 10.39 2.23; C 3.05 9.91 2.23; C 2.17 11.02 2.38; C 2.96 12.19 2.46; C 2.31 2.81 2.32; C 3.06 1.60 2.39; C 2.15 0.51 2.37; C 0.83 1.05 2.33; C 0.93 2.47 2.28; C 10.99 4.34 2.44; C 10.13 3.21 2.50; C 8.79 3.68 2.40; C 8.83 5.09 2.24; C 10.20 5.50 2.26"}}, {"copies": 4, "per_nm²": 2.2, "each_further_copy_eV": {"rev-vdW-DF2": 4.54, "r²SCAN+rVV10": 5.24, "optB88-vdW": 4.5, "RPBE": 6.47, "range": "1.97 eV, 38% of their mean size (0.74 eV without RPBE)", "signs": "agree"}, "mean_of_all_copies_eV": {"rev-vdW-DF2": 4.04, "r²SCAN+rVV10": 4.77, "optB88-vdW": 4.01, "RPBE": 5.75}, "in_rev-vdW-DF2": {"copies_by_their_bonds": {"C to 1 Ti (×5)": 4}, "bonds_to_the_slab_Å": {"C–Ti": "2.37 to 2.48"}, "to_the_nearest_other_copy_Å": "3.15 to 3.22", "mean_bader_charge_e": -0.5, "work_function_eV": 4.15, "largest_move_of_a_slab_atom_Å": 0.44, "structure_Å": "C 1.88 6.10 2.53; C 3.30 6.08 2.60; C 3.76 7.41 2.41; C 2.64 8.24 2.21; C 1.47 7.44 2.29; C 9.17 4.50 2.51; C 8.72 3.17 2.33; C 9.87 2.35 2.15; C 11.02 3.17 2.24; C 10.59 4.50 2.45; C 11.55 9.41 2.40; C 10.24 9.93 2.42; C 9.33 8.85 2.34; C 10.09 7.66 2.25; C 11.46 8.00 2.28; C 1.00 2.61 2.26; C 0.89 1.21 2.41; C 2.21 0.67 2.46; C 3.12 1.74 2.39; C 2.38 2.94 2.24"}}, {"copies": 5, "per_nm²": 2.7, "each_further_copy_eV": {"rev-vdW-DF2": 5.51, "r²SCAN+rVV10": 6.22, "optB88-vdW": 5.44, "RPBE": 7.51, "range": "2.07 eV, 34% of their mean size (0.78 eV without RPBE)", "signs": "agree"}, "mean_of_all_copies_eV": {"rev-vdW-DF2": 4.34, "r²SCAN+rVV10": 5.06, "optB88-vdW": 4.29, "RPBE": 6.1}, "in_rev-vdW-DF2": {"copies_by_their_bonds": {"C to 1 Ti (×5)": 4, "C to 1 Ti (×2)": 1}, "bonds_to_the_slab_Å": {"C–Ti": "2.36 to 2.58"}, "to_the_nearest_other_copy_Å": "3.09 to 3.11", "mean_bader_charge_e": -0.51, "work_function_eV": 4.21, "largest_move_of_a_slab_atom_Å": 0.46, "structure_Å": "C 11.28 9.81 2.33; C 9.87 9.64 2.37; C 9.59 8.25 2.32; C 10.83 7.57 2.23; C 11.87 8.52 2.27; C 0.67 1.95 2.32; C 1.34 0.71 2.41; C 2.74 0.96 2.43; C 2.92 2.36 2.35; C 1.65 2.96 2.27; C 9.43 4.81 2.53; C 8.56 3.71 2.36; C 9.35 2.55 2.16; C 10.71 2.94 2.21; C 10.76 4.33 2.45; C 1.39 6.13 2.46; C 2.77 5.83 2.62; C 3.49 7.04 2.53; C 2.56 8.08 2.27; C 1.27 7.52 2.23; C 5.01 9.96 1.89; C 6.33 10.27 2.32; C 6.32 11.52 2.97; C 5.00 11.99 2.99; C 4.17 11.07 2.30"}}, {"copies": 6, "per_nm²": 3.3, "each_further_copy_eV": {"rev-vdW-DF2": 5.79, "r²SCAN+rVV10": 6.51, "optB88-vdW": 5.69, "RPBE": 7.61, "range": "1.92 eV, 30% of their mean size (0.82 eV without RPBE)", "signs": "agree"}, "mean_of_all_copies_eV": {"rev-vdW-DF2": 4.58, "r²SCAN+rVV10": 5.3, "optB88-vdW": 4.53, "RPBE": 6.35}, "in_rev-vdW-DF2": {"copies_by_their_bonds": {"C to 1 Ti (×5)": 4, "C to 1 Ti (×2)": 1, "C to 1 Si and 1 Ti; H to 1 Ti": 1}, "bonds_to_the_slab_Å": {"C–Si": "2.04", "C–Ti": "2.33 to 2.63", "H–Ti": "2.07"}, "to_the_nearest_other_copy_Å": "3.03 to 3.30", "mean_bader_charge_e": -0.54, "work_function_eV": 4.14, "largest_move_of_a_slab_atom_Å": 0.62, "structure_Å": "C 1.91 5.82 2.50; C 3.33 5.82 2.57; C 3.77 7.15 2.49; C 2.64 7.99 2.34; C 1.49 7.16 2.35; C 9.24 4.71 2.55; C 8.47 3.55 2.33; C 9.35 2.46 2.14; C 10.68 2.95 2.24; C 10.61 4.34 2.50; C 11.54 9.54 2.28; C 10.13 9.71 2.42; C 9.53 8.43 2.34; C 10.56 7.48 2.13; C 11.80 8.15 2.11; C 0.88 2.64 2.27; C 0.64 1.25 2.42; C 1.89 0.59 2.55; C 2.91 1.56 2.49; C 2.30 2.82 2.30; C 5.07 10.03 1.85; C 6.35 10.38 2.38; C 6.23 11.57 3.10; C 4.89 11.97 3.08; C 4.15 11.06 2.29; C -0.27 11.20 1.65; C -0.39 9.98 2.48; C 0.29 10.15 3.65; C 0.84 11.49 3.67; C 0.51 12.13 2.51"}}, {"copies": 7, "per_nm²": 3.8, "each_further_copy_eV": {"rev-vdW-DF2": 6.53, "r²SCAN+rVV10": 7.18, "optB88-vdW": 6.48, "RPBE": 8.55, "range": "2.07 eV, 29% of their mean size (0.70 eV without RPBE)", "signs": "agree"}, "mean_of_all_copies_eV": {"rev-vdW-DF2": 4.86, "r²SCAN+rVV10": 5.57, "optB88-vdW": 4.81, "RPBE": 6.67}, "in_rev-vdW-DF2": {"copies_by_their_bonds": {"C to 1 Ti (×5)": 3, "C to 1 Si; C to 1 Ti": 1, "C to 1 Si and 1 Ti; C to 1 Ti; H to 1 Ti": 1, "C to 1 Ti (×2)": 1, "C to 1 Si": 1}, "bonds_to_the_slab_Å": {"C–Si": "2.07 to 2.10", "C–Ti": "2.33 to 2.63", "H–Ti": "1.98"}, "to_the_nearest_other_copy_Å": "3.15 to 3.32", "mean_bader_charge_e": -0.58, "work_function_eV": 3.92, "largest_move_of_a_slab_atom_Å": 0.5, "structure_Å": "C 0.08 12.74 2.54; C -0.66 11.79 1.84; C 0.07 10.53 1.90; C 1.21 10.77 2.75; C 1.22 12.11 3.10; C 5.74 12.07 3.45; C 4.46 11.49 3.29; C 4.39 10.84 2.06; C 5.74 10.90 1.42; C 6.52 11.72 2.36; C 5.44 7.32 2.66; C 5.73 6.00 2.26; C 4.50 5.33 1.97; C 3.44 6.27 2.23; C 4.04 7.48 2.66; C 0.04 6.80 3.83; C -0.94 7.60 3.17; C -1.43 6.90 2.08; C -0.71 5.61 1.99; C 0.16 5.61 3.17; C 0.90 1.22 2.54; C 2.29 0.99 2.68; C 2.96 2.23 2.50; C 1.98 3.21 2.22; C 0.71 2.59 2.25; C 11.03 3.06 2.14; C 10.92 4.46 2.38; C 9.54 4.78 2.53; C 8.80 3.57 2.40; C 9.72 2.52 2.16; C 11.39 9.13 2.47; C 10.46 10.17 2.33; C 9.16 9.61 2.28; C 9.30 8.20 2.38; C 10.68 7.90 2.48"}}, {"copies": 8, "per_nm²": 4.3, "each_further_copy_eV": {"rev-vdW-DF2": 7.2, "r²SCAN+rVV10": 7.8, "optB88-vdW": 7.09, "RPBE": 9.14, "range": "2.05 eV, 26% of their mean size (0.71 eV without RPBE)", "signs": "agree"}, "mean_of_all_copies_eV": {"rev-vdW-DF2": 5.15, "r²SCAN+rVV10": 5.85, "optB88-vdW": 5.09, "RPBE": 6.97}, "in_rev-vdW-DF2": {"copies_by_their_bonds": {"C to 1 Si": 2, "C to 1 Ti (×5)": 2, "C to 1 Si and 2 Ti; C to 1 Ti; H to 1 Ti": 1, "C to 1 Si; C to 1 Si and 2 Ti; C to 1 Ti; H to 1 Ti": 1, "C to 1 Si; H to 1 Ti": 1, "C to 1 Ti (×3); C to 2 Ti; H to 1 Ti": 1}, "bonds_to_the_slab_Å": {"C–Si": "1.98 to 2.22", "C–Ti": "2.24 to 2.66", "H–Ti": "1.94 to 2.11"}, "to_the_nearest_other_copy_Å": "2.97 to 3.17", "mean_bader_charge_e": -0.64, "work_function_eV": 3.79, "largest_move_of_a_slab_atom_Å": 0.74, "structure_Å": "C -0.72 11.44 3.67; C -0.98 11.07 2.37; C 0.13 10.23 1.87; C 1.07 10.18 3.01; C 0.56 10.89 4.06; C 5.69 11.83 3.50; C 4.34 11.47 3.28; C 4.22 10.86 2.03; C 5.58 10.77 1.42; C 6.44 11.43 2.40; C 4.90 7.80 2.92; C 5.62 7.02 1.97; C 4.71 6.00 1.42; C 3.42 6.28 2.04; C 3.59 7.36 2.95; C 5.35 3.07 3.64; C 6.09 4.31 3.72; C 7.13 4.26 2.83; C 7.09 2.98 2.10; C 5.92 2.28 2.67; C 0.05 6.95 3.76; C -1.01 7.65 3.10; C -1.37 6.94 1.98; C -0.54 5.73 1.87; C 0.34 5.80 3.06; C 0.58 1.27 2.37; C 1.84 0.62 2.46; C 2.84 1.61 2.47; C 2.22 2.88 2.35; C 0.82 2.67 2.29; C 11.84 3.20 1.65; C 11.62 4.55 2.09; C 10.43 4.58 2.84; C 9.93 3.26 2.91; C 10.76 2.42 2.16; C 11.01 9.35 2.75; C 9.75 9.98 2.60; C 8.77 8.98 2.42; C 9.42 7.73 2.44; C 10.80 7.95 2.65"}}, {"copies": 10, "per_nm²": 5.4, "each_further_copy_eV": {"rev-vdW-DF2": 7.91, "r²SCAN+rVV10": 8.69, "optB88-vdW": 7.9, "RPBE": 10.11, "range": "2.21 eV, 26% of their mean size (0.79 eV without RPBE)", "signs": "agree"}, "mean_of_all_copies_eV": {"rev-vdW-DF2": 5.7, "r²SCAN+rVV10": 6.42, "optB88-vdW": 5.65, "RPBE": 7.6}, "in_rev-vdW-DF2": {"copies_by_their_bonds": {"C to 1 Ti (×2); H to 1 Ti (×2)": 3, "C to 1 Si (×2)": 2, "C to 1 Ti (×4); C to 2 Ti": 2, "C to 1 Si": 2, "C to 1 Si; C to 1 Si and 1 Ti (×2)": 1}, "bonds_to_the_slab_Å": {"C–Si": "1.99 to 2.32", "C–Ti": "2.25 to 2.65", "H–Ti": "1.93 to 2.13"}, "to_the_nearest_other_copy_Å": "2.93 to 3.05", "mean_bader_charge_e": -0.7, "work_function_eV": 4.0, "largest_move_of_a_slab_atom_Å": 0.67, "structure_Å": "C 5.47 7.61 2.75; C 6.49 8.22 3.46; C 7.72 7.69 3.02; C 7.50 6.84 1.92; C 6.02 6.67 1.76; C -0.95 10.61 3.61; C -1.88 9.87 2.89; C -1.25 9.19 1.78; C 0.21 9.60 1.87; C 0.31 10.43 3.04; C 2.46 6.36 4.43; C 2.08 7.44 3.62; C 2.44 7.14 2.29; C 3.06 5.83 2.30; C 3.06 5.38 3.62; C 3.45 11.43 4.56; C 3.04 12.46 3.71; C 3.01 11.95 2.39; C 3.37 10.57 2.45; C 3.67 10.26 3.79; C 9.72 3.88 2.56; C 10.43 2.74 2.13; C 11.69 3.17 1.64; C 11.75 4.59 1.82; C 10.51 5.03 2.33; C -1.26 4.04 3.87; C -1.32 5.44 4.20; C -0.74 6.17 3.21; C -0.19 5.23 2.18; C -0.63 3.90 2.67; C 7.43 12.52 2.75; C 6.20 11.98 2.59; C 6.20 11.05 1.41; C 7.67 10.70 1.25; C 8.36 11.99 1.71; C 10.62 8.84 4.49; C 10.07 9.84 3.68; C 10.26 9.44 2.33; C 10.93 8.19 2.33; C 11.16 7.83 3.67; C 1.47 1.41 2.47; C 2.28 0.33 2.06; C 3.54 0.85 1.68; C 3.51 2.26 1.92; C 2.22 2.60 2.35; C 6.62 3.79 3.15; C 5.90 3.25 4.17; C 5.67 1.85 3.90; C 6.24 1.54 2.70; C 6.92 2.73 2.14"}}], "denser_layers": "With 11 copies PET-MAD's relaxations left no such layer: two copies came within bonding distance (32 starts). DFT didn't try that count. Beyond 8 in the cell further copies bind over 3.5 eV more weakly than a lone one in rev-vdW-DF2, so those rows are forced packings. A real layer may saturate well before that.", "whether_the_methods_agree_on_further_copies": {"margin_eV": 0.05, "on_each_member's_sign": {"agree": 9, "disagree": 0}, "on_each_pair's_order": {"agree": 35, "disagree": 0, "too_close_to_tell": 1}}, "run_times": ["a search for a fragment's layers with the learned potential PET-MAD (270 atoms): 12,162 s on 16 vCPUs (AMD EPYC).", "anneals by molecular dynamics, and relaxations with a learned potential, and not DFT, 9 runs (130 to 220 atoms): 90 to 158 s each on one shared H100.", "relaxations with a learned potential, and not DFT, 9 runs (130 to 220 atoms): 1 to 4 s each on one shared H100.", "rev-vdW-DF2 relaxation of a slab in our DFT code, 38 runs (120 to 220 atoms): 102 to 2,532 s each on 16 vCPUs (AMD EPYC, Intel Xeon).", "rev-vdW-DF2 single point on a slab in our DFT code, with a search for lower electronic states, 8 runs (120 to 180 atoms): 76 to 2,495 s each on 16 vCPUs (AMD EPYC, Intel Xeon).", "r²SCAN+rVV10 single point on a slab in our DFT code, with a search for lower electronic states, 9 runs (120 to 200 atoms): 217 to 1,166 s each on 16 vCPUs (AMD EPYC, Intel Xeon).", "optB88-vdW single point on a slab in our DFT code, with a search for lower electronic states, 9 runs (120 to 200 atoms): 88 to 422 s each on 16 vCPUs (AMD EPYC, Intel Xeon).", "RPBE single point on a slab in our DFT code, with a search for lower electronic states, 9 runs (120 to 200 atoms): 84 to 295 s each on 16 vCPUs (AMD EPYC, Intel Xeon).", "a run of our DFT code that needed more memory, 2 runs (190 to 200 atoms): 392 to 394 s each on 16 vCPUs (AMD EPYC, Intel Xeon).", "rev-vdW-DF2 single point on a slab in our DFT code, with a search for lower electronic states, 3 runs (190 to 220 atoms): 327 to 398 s each on 32 vCPUs (AMD EPYC).", "r²SCAN+rVV10 single point on a slab in our DFT code, with a search for lower electronic states (220 atoms): 267 s on 32 vCPUs (Intel Xeon).", "optB88-vdW single point on a slab in our DFT code, with a search for lower electronic states (220 atoms): 145 s on 32 vCPUs (Intel Xeon).", "RPBE single point on a slab in our DFT code, with a search for lower electronic states (220 atoms): 121 s on 32 vCPUs (Intel Xeon)."]}